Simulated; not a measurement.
{"formula": "LiBr3", "space_group": "R-3m", "property": "orbital make-up of the electronic states", "method": {"name": "r²SCAN+rVV10, with Löwdin's projections of the states", "program": "our DFT code", "known_error": "In our tests on 61 crystals, our DFT code and VASP agreed within 0.05 eV on a centre and 1 point on a share nine times in ten, but another choice of orbitals often changes a share by 10 to 60% of itself, and typically moves a centre by 0.1 eV, or by 0.3 for an early metal's d and 0.7 for a metal's p."}, "notes": ["Our DFT code projects the states on free atoms' orbitals, made orthogonal by Löwdin's method, and our own script averages over energy, so counts and shares are approximate.", "A shell's centre is the mean energy of the middle 80% of its filled states, over all its element's atoms, and its marks are the means around their 10% and 90% points. Its count includes its share of the bonds, so a formally empty shell has one too.", "Energies are from the valence-band top, and states are counted down to −17 eV. A shell may have gaps between its marks, so its centre is a mean and needn't be a level. Weight in a distant band can pull a mark far out, and the centre too.", "The shares of the highest filled and the lowest empty state are means over any states that are degenerate with them. Those within 0.3 eV can differ, since a flatter band nearby can outweigh that state.", "The rest of the states lies in shells that aren't named, such as most elements' outer s, or in no orbital, as between the atoms. Most metals' empty p shells aren't projected on, so their neighbours' counts and shares take in part of that weight.", "These states are calculated without spin–orbit coupling, which would split Br 4p.", "The remaining notes are on the crystal's structure and ground state.", "The gap of a halide in r²SCAN+rVV10 is typically 25 to 35% too narrow, by our tests."], "structure": {"cell": {"a": 4.036, "c": 23.472}, "sites": [["Li", "3a", 0, 0, 0], ["Br", "3b", 0, 0, 0.5], ["Br", "6c", 0, 0, 0.3915]], "relaxed_in": "r²SCAN+rVV10", "starting_structure": "a calculated one from the Open Quantum Materials Database"}, "values": {"filled_shells": {"Br 4p": {"electrons_per_atom": 5.2, "centre_eV": -2.16, "lower_mark_eV": -4.6, "upper_mark_eV": -0.5}}, "shares_within_0.3_eV_of_the_valence_band_top_percent": {"Br 4p": 99, "the rest": 1}, "shares_within_0.3_eV_of_the_conduction_band_bottom_percent": {"Br 4p": 87, "the rest": 13}, "shares_of_the_highest_filled_state_percent": {"Br 4p": 99, "the rest": 1}, "shares_of_the_lowest_empty_state_percent": {"Br 4p": 83, "the rest": 17}}, "ground_state": {"method": "r²SCAN+rVV10", "program": "our DFT code", "energy_above_hull_meV_per_atom": 40, "magnetic_order": "none"}, "notes_on_the_results": {"notes": ["The remaining notes are on the crystal's structure and ground state.", "An estimate puts this formula's other structure higher. It rests on a stored DFT result in our DFT code's r²SCAN, shifted by a fit to the scale of our DFT code's r²SCAN+rVV10. Only the shift depends on a structure that a learned potential relaxed."]}, "run_times": {"this_property": ["Our DFT code, r²SCAN+rVV10 single point with density of states (4 atoms, 7×7×7 k-mesh, 16×16×16 k-mesh for the density of states): 9 s on 16 vCPUs (Intel Xeon)."]}}